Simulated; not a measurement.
{"formula": "PtBr2", "space_group": "P2_1/c", "property": "Bader charges", "method": {"name": "r²SCAN+rVV10, with Bader's analysis of the density", "program": "our DFT code", "known_error": "In our tests on over 100 crystals, our DFT code's and VASP's mean charges of an element differed by 0.01 e in the median, and by about 0.3 e at most, in perchlorates, where our DFT code's match a calculation with all the electrons."}, "notes": ["A Bader charge is not an oxidation state: in a salt it's usually smaller, and in an alloy it also counts how the atoms share the space.", "Our own script averages the atoms' charges, and gives any maximum of the density on a bond between two like atoms of a non-metal or metalloid to those atoms.", "The values leave out spin–orbit coupling.", "The remaining notes are on the crystal's structure and ground state.", "In our tests on compounds of Rh, Ir, Pd, Pt or Au with oxygen or a halogen, the gap in r²SCAN+rVV10 was typically 30 to 50% narrower than HSE06's, which may itself be too wide.", "With spin–orbit coupling a gap in r²SCAN+rVV10 is usually too narrow, so it needn't be nearer the real one than the gap without."], "structure": {"cell": {"a": 5.974, "b": 8.403, "c": 6.507, "beta": 99.86}, "sites": [["Pt", "4e", 0.2414, 0.1271, 0.4874], ["Br", "4e", 0.0108, 0.5686, 0.7642], ["Br", "4e", 0.4681, 0.1803, 0.2169]], "relaxed_in": "r²SCAN+rVV10", "starting_structure": "a calculated one from the Alexandria database"}, "values": {"mean_charges_e": {"Pt": 0.34, "Br": -0.17}, "mean_basin_volumes_Å3": {"Pt": 21.3, "Br": 29.6}}, "ground_state": {"method": "r²SCAN+rVV10", "program": "our DFT code", "energy_above_hull_meV_per_atom": 34, "magnetic_order": "none"}, "run_times": {"this_property": ["Our DFT code, r²SCAN+rVV10 single point with Bader charges (12 atoms, 120 k-points): 20 s on 16 vCPUs (Intel Xeon)."]}}